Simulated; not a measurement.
{"series": "A molecule parts over two of the surface's atoms (the proton's relay: none; the surface: amorphous InGaZnO₄ with 6.9 OH per nm²; the atoms to which its halves are drawn: Ga and OH)", "what_changes": "the etchant", "about": "These values are gathered from the members' own records, and the series may have further members that aren't given here. A pair of members is compared in the methods that have both. The methods disagree on it if two put it in opposite orders, each by more than any stated margin, and it's otherwise too close to tell if one is within that margin. Signs are counted likewise. A percentage is null where the mean size is within the margin. Agreement between methods doesn't show that they're right.", "quantities": [{"quantity": "the adsorption energy, in eV", "methods_and_checks": ["Plane-wave PAW DFT on slabs in the DFT code, with no zero-point terms. A learned potential proposed the structures, r²SCAN+rVV10 converged them, and any other method is a single point on those. This sort of step hasn't been checked against measurements. Where 17 saddles from the same search were set against experiments, mostly for small molecules on silicon and metals, r²SCAN+rVV10's energy from the gas was off by 0.38 eV on average (70% of their mean size), and too low in 16. RPBE has no dispersion term, so can put a state that dispersion binds, as it does a large adsorbed molecule, far too high. The methods' agreement is therefore also counted without it."], "members": [{"member": "HBr", "note": "Its own record lists a doubt.", "r²SCAN+rVV10": -0.47, "HSE06-D3(BJ)": -0.5, "rev-vdW-DF2": -0.42, "RPBE": 0.03, "ωB97M-V": -0.35}, {"member": "HCl", "note": "Its own record lists a doubt.", "r²SCAN+rVV10": -0.48, "HSE06-D3(BJ)": -0.48, "rev-vdW-DF2": -0.43, "RPBE": -0.04, "ωB97M-V": -0.38}, {"member": "HF", "note": "Its own record lists a doubt.", "r²SCAN+rVV10": -0.97, "HSE06-D3(BJ)": -0.94, "rev-vdW-DF2": -0.93, "RPBE": -0.67, "ωB97M-V": -0.83}, {"member": "HI", "note": "Its own record lists a doubt.", "r²SCAN+rVV10": -0.48, "HSE06-D3(BJ)": -0.55, "rev-vdW-DF2": -0.38, "RPBE": 0.17, "ωB97M-V": -0.44}], "agreement": {"margin": 0.03, "all methods but RPBE": {"on_each_member's_sign": {"agree": 4, "disagree": 0}, "on_each_pair's_order": {"agree": 3, "disagree": 2, "too_close_to_tell": 1}}, "all methods": {"on_each_member's_sign": {"agree": 2, "disagree": 1, "too_close_to_tell": 1}, "on_each_pair's_order": {"agree": 3, "disagree": 2, "too_close_to_tell": 1}}, "HSE06-D3(BJ) against r²SCAN+rVV10": {"on_each_member's_sign": {"agree": 4, "disagree": 0}, "on_each_pair's_order": {"agree": 3, "disagree": 0, "too_close_to_tell": 3}, "mean_difference": -0.0175, "mean_absolute_difference_as_percent_of_the_mean_size": 5.4, "mean_absolute_difference_in_changes_between_members_as_percent_of_their_mean_size": 22.0}, "rev-vdW-DF2 against r²SCAN+rVV10": {"on_each_member's_sign": {"agree": 4, "disagree": 0}, "on_each_pair's_order": {"agree": 3, "disagree": 0, "too_close_to_tell": 3}, "mean_difference": 0.06, "mean_absolute_difference_as_percent_of_the_mean_size": 10.0, "mean_absolute_difference_in_changes_between_members_as_percent_of_their_mean_size": 12.0}, "ωB97M-V against r²SCAN+rVV10": {"on_each_member's_sign": {"agree": 4, "disagree": 0}, "on_each_pair's_order": {"agree": 3, "disagree": 0, "too_close_to_tell": 3}, "mean_difference": 0.1, "mean_absolute_difference_as_percent_of_the_mean_size": 16.7, "mean_absolute_difference_in_changes_between_members_as_percent_of_their_mean_size": 21.3}, "RPBE against r²SCAN+rVV10": {"on_each_member's_sign": {"agree": 2, "disagree": 1, "too_close_to_tell": 1}, "on_each_pair's_order": {"agree": 3, "disagree": 0, "too_close_to_tell": 3}, "mean_difference": 0.472, "mean_absolute_difference_as_percent_of_the_mean_size": 78.8, "mean_absolute_difference_in_changes_between_members_as_percent_of_their_mean_size": 74.0}}}, {"quantity": "the reaction energy, in eV", "methods_and_checks": ["Plane-wave PAW DFT on slabs in the DFT code, with no zero-point terms. A learned potential proposed the structures, r²SCAN+rVV10 converged them, and any other method is a single point on those. This sort of step hasn't been checked against measurements. Where 17 saddles from the same search were set against experiments, mostly for small molecules on silicon and metals, r²SCAN+rVV10's energy from the gas was off by 0.38 eV on average (70% of their mean size), and too low in 16. RPBE has no dispersion term, so can put a state that dispersion binds, as it does a large adsorbed molecule, far too high. The methods' agreement is therefore also counted without it."], "members": [{"member": "HBr", "note": "Its own record lists a doubt.", "r²SCAN+rVV10": -0.91, "HSE06-D3(BJ)": -1.04, "rev-vdW-DF2": -0.9, "RPBE": -0.92, "ωB97M-V": -0.93}, {"member": "HCl", "note": "Its own record lists a doubt.", "r²SCAN+rVV10": -0.75, "HSE06-D3(BJ)": -0.85, "rev-vdW-DF2": -0.76, "RPBE": -0.83, "ωB97M-V": -0.78}, {"member": "HF", "note": "Its own record lists a doubt. It's to the lowest product found, which is at another bond or site than the path. The path's own is -0.34 eV in r²SCAN+rVV10. r²SCAN+rVV10 chose that product, and in RPBE the record's other one is lower.", "r²SCAN+rVV10": -0.39, "HSE06-D3(BJ)": -0.36, "rev-vdW-DF2": -0.35, "RPBE": -0.43, "ωB97M-V": -0.38}, {"member": "HI", "note": "Its own record lists a doubt.", "r²SCAN+rVV10": -0.99, "HSE06-D3(BJ)": -1.17, "rev-vdW-DF2": -0.97, "RPBE": -0.92, "ωB97M-V": -1.01}], "agreement": {"margin": 0.03, "all methods but RPBE": {"on_each_member's_sign": {"agree": 4, "disagree": 0}, "on_each_pair's_order": {"agree": 6, "disagree": 0}}, "all methods": {"on_each_member's_sign": {"agree": 4, "disagree": 0}, "on_each_pair's_order": {"agree": 5, "disagree": 0, "too_close_to_tell": 1}}, "HSE06-D3(BJ) against r²SCAN+rVV10": {"on_each_member's_sign": {"agree": 4, "disagree": 0}, "on_each_pair's_order": {"agree": 6, "disagree": 0}, "mean_difference": -0.095, "mean_absolute_difference_as_percent_of_the_mean_size": 14.5, "mean_absolute_difference_in_changes_between_members_as_percent_of_their_mean_size": 33.7}, "rev-vdW-DF2 against r²SCAN+rVV10": {"on_each_member's_sign": {"agree": 4, "disagree": 0}, "on_each_pair's_order": {"agree": 6, "disagree": 0}, "mean_difference": 0.015, "mean_absolute_difference_as_percent_of_the_mean_size": 2.6, "mean_absolute_difference_in_changes_between_members_as_percent_of_their_mean_size": 8.2}, "ωB97M-V against r²SCAN+rVV10": {"on_each_member's_sign": {"agree": 4, "disagree": 0}, "on_each_pair's_order": {"agree": 6, "disagree": 0}, "mean_difference": -0.015, "mean_absolute_difference_as_percent_of_the_mean_size": 2.6, "mean_absolute_difference_in_changes_between_members_as_percent_of_their_mean_size": 6.1}, "RPBE against r²SCAN+rVV10": {"on_each_member's_sign": {"agree": 4, "disagree": 0}, "on_each_pair's_order": {"agree": 5, "disagree": 0, "too_close_to_tell": 1}, "mean_difference": -0.015, "mean_absolute_difference_as_percent_of_the_mean_size": 6.6, "mean_absolute_difference_in_changes_between_members_as_percent_of_their_mean_size": 24.5}}}]}